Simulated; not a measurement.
{"formula": "Rb2Sn2Ge2O7", "space_group": "P-3m1", "property": "relaxed structure and formation energy", "method": {"name": "r²SCAN", "program": "dft", "known_error": "On oxides and halides in our tests, it missed measured formation enthalpies by 0.07 eV per atom and volumes by 1% on average. Its competing phases and elements may have used any of our builds. Put on one zero, their energies agreed within 0.13 meV per atom in nine of ten, but about one magnetic run in fifty ended in another state."}, "notes": ["A learned potential took the relaxation's first steps, and DFT finished it. No distortion of lower symmetry was looked for, except any that an order of spins or orbitals brings, so the crystal may be unstable against one.", "The values with spin–orbit coupling rest on a further run, with no atom moved. All the others leave it out.", "The hull is built from a list of measured and predicted phases of these elements, in the same method. Most of those were relaxed by a learned potential and then loosely by DFT, which in a few left the potential's cell as it was.", "A label such as O1 counts that element's sites, in the structure's order.", "The formation energy is relative to bcc Rb, grey Sn, diamond Ge and O₂ molecules.", "Our list of phases has no other structure of this formula, so none was compared.", "The gap in r²SCAN is typically 20 to 30% too narrow, by our tests."], "values": {"formation_energy_eV_per_atom": -1.82, "energy_above_hull_meV_per_atom": 0, "cohesive_energy_eV_per_atom": 4.56, "band_gap_eV": 3.01, "gap_is_direct": false, "least_direct_gap_eV": 3.51, "density_g_per_cm3": 4.73, "volume_Å3_per_atom": 17.99, "magnetic_order": "none", "formation_energy_with_spin_orbit_eV_per_atom": -1.816, "band_gap_with_spin_orbit_eV": 3.0, "least_direct_gap_with_spin_orbit_eV": 3.51, "dimensions_of_bonding": 3, "is_polar": false, "nearest_neighbours_Å": {"Ge–O": 1.75, "Sn–O": 2.09, "Rb–O": 3.03}, "neighbours": {"Rb": "9 O (3 at 3.03 and 6 at 3.05 Å)", "Sn": "3 O at 2.09 Å [SnO₃ trigonal pyramid]", "Ge": "4 O at 1.75 Å [GeO₄ tetrahedron]", "O1": "2 Ge at 1.75 Å (180° apart)", "O2": "1 Ge at 1.75 Å, 1 Sn at 2.09 Å (Ge–O–Sn 124°) and 3 Rb (1 at 3.03 and 2 at 3.05 Å)"}, "shortest_distances_of_other_pairs_Å": {"Sn–Ge": 3.4, "Ge–Ge": 3.51, "Rb–Rb": 3.66, "Rb–Ge": 3.67, "Rb–Sn": 3.79, "Sn–Sn": 3.93}, "lowest_mixture_of_other_formulas": [{"formula": "Rb2SnGe3O9", "space_group": "P6_3/m", "share_of_atoms": 0.659, "formation_energy_eV_per_atom": -1.933, "structure_is_by_analogy": true}, {"formula": "Rb2Sn4O7", "space_group": "P-1", "share_of_atoms": 0.143, "formation_energy_eV_per_atom": -1.71, "structure_is_by_analogy": true}, {"formula": "Rb2GeO3", "space_group": "P2_1/c", "share_of_atoms": 0.132, "formation_energy_eV_per_atom": -1.893, "structure_is_from": "the Materials Project"}, {"formula": "Sn", "share_of_atoms": 0.066}], "energy_above_that_mixture_meV_per_atom": -51}, "structure": {"cell": {"a": 5.756, "c": 8.152}, "sites": [["Rb", "2d", "1/3", "2/3", 0.4066], ["Sn", "2d", "1/3", "2/3", 0.8718], ["Ge", "2c", 0, 0, 0.2151], ["O", "1a", 0, 0, 0], ["O", "6i", 0.1663, 0.8337, 0.7166]], "relaxed_in": "r²SCAN", "before_relaxation": {"source": "a calculated one, made by putting other elements into a structure from the Materials Project or the Crystallography Open Database and relaxing it with the learned potential PET-OMat", "space_group": "P-3m1", "cell": {"a": 5.839, "c": 8.396}, "sites": [["Rb", "2d", "1/3", "2/3", 0.4096], ["Sn", "2d", "1/3", "2/3", 0.8731], ["Ge", "2c", 0, 0, 0.2117], ["O", "1a", 0, 0, 0], ["O", "6i", 0.1658, 0.8342, 0.7193]]}}, "notes_on_the_results": {"notes": ["Through its 3 O, Sn shares corners with 3 Ge. Through its 4 O, Ge shares corners with 3 Sn and 1 Ge (Ge–O–Ge 180°). That count leaves out Rb.", "The relaxed crystal is itself among the listed phases, one built by analogy with a form of Rb₂Pb₂Ge₂O₇.", "No moments survive from a start with parallel spins.", "The band gap is indirect, from Γ to K. The least direct gap lies at a point near k = (0.31, 0.31, 0). Here k is in the reciprocal axes of the conventional cell."]}, "run_times": {"relaxation_and_ground_state": ["The learned potential PET-MAD, first guess at the structure, which DFT may not use (13 atoms): 12 s on 4 vCPUs (Intel Xeon).", "r²SCAN single point, 3 runs (13 atoms): from 6 s (36 k-points) to 16 s (240 k-points) on 4 vCPUs, summing to 31 s.", "r²SCAN relaxation (13 atoms, 48 k-points, 5 steps): 11 s on 4 vCPUs (AMD EPYC).", "r²SCAN single point with band energies, 4 runs (13 atoms, 48 k-points): from 4 s (bands at 11 k-points) to 18 s (bands at 64 k-points) on 4 vCPUs, summing to 38 s.", "r²SCAN+SOC single point with band energies (13 atoms, 36 k-points, bands at 13 k-points): 9 s on 16 vCPUs (AMD EPYC).", "Together these used 8.5 vCPU-minutes."]}}